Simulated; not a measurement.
{"material": "Fd-3m LuRh₂(100) on R-3m Bi₄Se₃(0001)", "family": "joints between two conductors", "design": {"substrate": "Bi4Se3", "film": "LuRh2", "fit": 1}, "method": "One abrupt interface between two stoichiometric slabs in vacuum, at 0 K, with the film strained to the substrate. Indices are on the axes of each space group's standard setting. Each crystal was relaxed beforehand in r²SCAN+rVV10 in VASP. The learned potential PET-MAD ranked its faces and endings, and with D3 chose the arrangement, and but for magnetic metals and some other magnets set the film's thinning and inner displacements and each slab's far face, which DFT holds as they are. r²SCAN+rVV10 in our DFT code (PAW, 480 eV, dipole correction) relaxed up to 6 Å on each side of the interface, and the same atoms of each slab alone, for up to three pairs of endings. The values are those of the pair with the highest work of separation less the cost of its two cuts, which is the potential's less what the bare slabs gain in DFT.", "check_against_measurements": {"summary": "The works were compared with published values for 30 pairs. The 6 pairs of solid elements, whose values rest on estimated surface energies, were 0.27 J/m² off (root mean square), but the 24 of a metal on a carbide, nitride or boride, mostly measured as liquid drops and then raised by 28% (the median by which the solid metals' calculated surface energies exceed their liquids' measured surface tensions), were 1.3 J/m² too high on average, and their differences hardly beat predicting none (1.15 against 1.26 J/m²). The work functions of 41 faces, nearly all of elements, were 0.31 eV off, and 0.11 eV too low on average. Works between other compounds, and the distance, are unchecked. About a fifth of the library was added after this comparison: most of its magnets, ordered alloys and semimetals, every crystal of over 24 atoms, and those with Pr, Nd or a noble gas.", "properties": {"work of separation": {"bar": "missed, with an error in a change of 1.18 J/m², against a bar of 0.45 and 1.44 for predicting no change", "least_change_taken_as_resolved": "1.45 J/m²"}, "contact potential": {"bar": "missed, with an error in a change of 0.41 eV, against a bar of 0.30 and 0.82 for predicting no change", "least_change_taken_as_resolved": "0.45 eV"}}}, "known_limit": "Where our DFT code holds a lanthanide's 4f shell in the core, it uses pslibrary's PAW files with an added f projector. That projector was set by agreement with VASP, so a repeat in VASP isn't wholly independent.", "warnings": ["The 4f electrons of Lu are held in the core, as for a trivalent atom, by pslibrary's PAW files with an added f projector that was set by agreement with VASP.", "Nothing tests how far the two crystals would react in time, or whether this interface could be grown. Other faces, endings or oxygen contents can give very different values."], "caution": "Some of these results are doubtful; see the notes after them.", "substrate": {"formula": "Bi4Se3", "space_group": "R-3m", "lattice_lengths_A": [4.275, 4.275, 40.73], "face": "(0001)", "cells_in_the_ending": 1, "outer_planes_before_relaxing": "Se, Bi at 1.5 Å", "on_the_relaxed_bare_face": "each element's outermost atom lies at a depth of 0.0 Å for Se and 1.5 Å for Bi", "bare_work_function_eV": 4.99}, "film": {"formula": "LuRh2", "space_group": "Fd-3m", "lattice_lengths_A": [7.389, 7.389, 7.389], "face": "(100)", "cells_in_the_ending": 1, "outer_planes_before_relaxing": "Lu, Rh₂ at 0.9 Å, Lu at 1.8 Å, Rh₂ at 2.8 Å", "on_the_relaxed_bare_face": "each element's outermost atom lies at a depth of 0.0 Å for Lu and 0.8 Å for Rh", "note": "The lattice lengths are the unstrained crystal's, and the bare levels the strained film's.", "bare_work_function_eV": 3.41}, "fit": "3 cells of LuRh₂(100) on 5 of Bi₄Se₃(0001), with [001] along [10-10], in 79.1 Å² and 98 atoms; the film is strained by +0.2% and −3.6% in the plane and +2.1% along its normal", "values": {"work_of_separation_J_per_m2": 2.16, "shortest_distance_across_A": 2.52, "contact_potential_eV": -1.58}, "standard_errors": {"work_of_separation_J_per_m2": 0.01, "contact_potential_eV": 0.29, "shortest_distance_across_A": 0.02}, "definitions": {"work_of_separation_J_per_m2": "The energy to part the interface into two relaxed slabs, with the film still strained.", "shortest_distance_across_A": "The shortest distance between an atom of the substrate and one of the film.", "contact_potential_eV": "The film's work function less the substrate's, on the bare faces that join.", "standard_errors": "Rough allowances for tied endings, a field in a slab, charge in r²SCAN's bands or a semimetal's gap on the k-mesh. They aren't statistical, and leave out the method's own error."}, "search": ["the learned potential PET-MAD, with D3's dispersion, relaxed 64 placings of 6 pairs of endings, and has a work of separation of 2.27 J/m² for this one", "Bi₄Se₃ ends, before relaxing and in one cell of its face, in Se, Bi at 1.5 Å", "LuRh₂ ends, before relaxing and in one cell of its face, in Lu, Rh₂ at 0.9 Å, Lu at 1.8 Å, Rh₂ at 2.8 Å"], "other_endings": ["in the same DFT with LuRh₂ ending in Rh, Lu at 0.9 Å, Rh₂ at 1.8 Å, Lu at 2.8 Å (the cut goes through a plane of Rh₂, and leaves it partly filled, with Rh), which ranks 0.07 J/m² behind: contact potential −1.00 eV and work of separation 2.19 J/m², with a bare work function of 3.99 eV for LuRh₂ and Rh–Se nearest across (its joined cell's furthest atom, of Se, moved 2.33 Å; less sure, for a rearranged joined cell and the start of a reaction or of mixing)", "in the same DFT with Bi₄Se₃ ending in Bi, Bi at 1.7 Å and LuRh₂ ending in Rh₂, Lu at 0.9 Å, Rh₂ at 1.8 Å, Lu at 2.8 Å, which ranks 0.20 J/m² behind: contact potential +0.04 eV and work of separation 1.95 J/m², with a bare work function of 4.43 eV for Bi₄Se₃, a bare work function of 4.47 eV for LuRh₂ and Rh–Bi nearest across (its joined cell's furthest atom, of Bi, moved 2.53 Å; less sure, for a rearranged joined cell)", "another pair of endings ties with the first, in this ranking or in the potential's alone, so its values could have come first"], "bonding": "shortest distance across 2.52 Å (Rh–Se, the film's atom first); contacts within 1.17 times their covalent radii and 0.7 Å of both atoms' shortest: Rh–Se 11.4 per nm² at 2.52–2.96 Å, Lu–Se 16.4 per nm² at 2.71–3.11 Å, Rh–Bi 2.5 per nm² at 2.84–3.05 Å, Lu–Bi 3.8 per nm² at 3.25–3.43 Å", "structure": {"cell_A": [[0.0, 7.404, 0.0], [-10.687, -3.702, 0.0], [0.0, 0.0, 38.4]], "symbols": "Bi Bi Se Bi Se Bi Se Bi Bi Se Bi Se Bi Se Bi Bi Se Bi Se Bi Se Bi Bi Se Bi Se Bi Se Bi Bi Se Bi Se Bi Se Rh Rh Lu Rh Rh Lu Rh Rh Lu Rh Rh Lu Rh Rh Lu Rh Rh Lu Rh Rh Lu Rh Rh Lu Rh Rh Lu Rh Rh Lu Rh Rh Lu Rh Rh Lu Rh Rh Lu Rh Rh Lu Rh Rh Lu Rh Rh Lu Rh Rh Lu Rh Rh Lu Rh Rh Lu Rh Rh Lu Rh Rh Lu", "substrate_atoms": 35, "positions_from_the_learned_potential_A": [[-6.41, 1.23, 6.78], [-10.69, 3.7, 8.52], [-8.55, 2.47, 11.12], [-6.41, 1.23, 12.62], [-8.61, -0.03, 14.51], [-8.6, 2.5, 16.32], [-7.62, 0.67, 18.87], [-2.14, 1.23, 6.78], [-6.41, 3.7, 8.52], [-4.27, 2.47, 11.12], [-2.14, 1.23, 12.62], [-4.35, 0.01, 14.28], [-4.69, 0.94, 17.66], [-1.44, 1.64, 18.82], [-4.27, 4.94, 6.78], [-8.55, 0.0, 8.52], [-6.41, -1.23, 11.12], [-4.27, 4.94, 12.62], [-6.49, 3.67, 14.41], [-5.26, 5.45, 16.66], [-4.04, 4.25, 18.99], [-8.55, -2.47, 6.78], [-2.14, 3.7, 8.52], [-10.69, -1.23, 11.12], [-8.55, -2.47, 12.62], [-10.53, -3.63, 14.52], [-10.68, -1.11, 16.04], [-8.45, -2.79, 18.17], [-10.69, 1.23, 6.78], [-4.27, 0.0, 8.52], [-2.14, 6.17, 11.12], [-10.69, 1.23, 12.62], [-2.03, 3.62, 14.51], [-2.44, 6.43, 16.21], [-0.23, 5.29, 17.96], [-0.15, 2.14, 31.62], [-8.98, 0.28, 31.61], [-9.91, 3.06, 30.93], [-9.03, -1.59, 29.82], [-0.11, 4.0, 29.82], [-1.01, 1.2, 28.98], [-7.23, -1.56, 27.99], [-9.03, 3.97, 27.98], [-9.92, -0.65, 27.06], [-1.9, 2.13, 26.09], [-0.12, 0.28, 26.09], [-8.13, -2.5, 25.15], [-0.12, 2.14, 24.23], [-9.03, 0.28, 24.23], [-9.92, 3.05, 23.36], [-9.02, -1.61, 22.37], [-0.1, 3.95, 22.31], [-8.18, 1.24, 21.56], [-7.22, -1.55, 20.55], [-9.13, 3.98, 20.49], [-9.93, -0.64, 19.56], [-7.28, 2.14, 31.62], [-5.42, 3.98, 31.61], [-6.35, -0.64, 30.93], [-5.47, 2.11, 29.82], [-7.24, 4.0, 29.82], [-8.13, 1.2, 28.98], [-3.67, 2.15, 27.99], [-5.47, 0.27, 27.98], [-6.35, 3.05, 27.06], [-9.02, 2.13, 26.09], [-7.24, 0.28, 26.09], [-4.57, 1.2, 25.15], [-7.19, 2.1, 24.19], [-5.46, 3.97, 24.18], [-6.37, -0.61, 23.29], [-5.39, 2.14, 22.19], [-7.26, 3.93, 22.28], [-4.62, 4.97, 21.57], [-3.59, 1.96, 20.08], [-5.53, 0.27, 20.33], [-6.46, 3.11, 19.57], [-3.72, 5.84, 31.62], [-1.86, 0.28, 31.61], [-2.79, 3.06, 30.93], [-1.91, 5.82, 29.82], [-3.67, 0.3, 29.82], [-4.57, 4.91, 28.98], [-0.11, 5.85, 27.99], [-1.9, 3.97, 27.98], [-2.79, -0.65, 27.06], [-5.46, -1.57, 26.09], [-3.68, 3.98, 26.09], [-1.01, 4.91, 25.15], [-3.68, 5.86, 24.19], [-1.94, 0.31, 24.2], [-2.81, 3.04, 23.26], [-1.83, 5.84, 22.32], [-3.68, 0.24, 22.16], [-0.98, 1.15, 21.53], [-0.07, 5.74, 20.42], [-2.0, 3.91, 20.62], [-2.67, -0.76, 19.52]], "relaxed_positions_A": [[-6.41, 1.23, 6.78], [-10.69, 3.7, 8.52], [-8.55, 2.47, 11.12], [-6.41, 1.23, 12.62], [-8.59, -0.02, 14.53], [-8.71, 2.55, 16.32], [-7.6, 0.75, 18.92], [-2.14, 1.23, 6.78], [-6.41, 3.7, 8.52], [-4.27, 2.47, 11.12], [-2.14, 1.23, 12.62], [-4.31, 0.04, 14.28], [-4.59, 0.9, 17.72], [-1.35, 1.61, 18.91], [-4.27, 4.94, 6.78], [-8.55, 0.0, 8.52], [-6.41, -1.23, 11.12], [-4.27, 4.94, 12.62], [-6.52, 3.66, 14.41], [-5.44, 5.52, 16.75], [-3.94, 4.21, 18.98], [-8.55, -2.47, 6.78], [-2.14, 3.7, 8.52], [-10.69, -1.23, 11.12], [-8.55, -2.47, 12.62], [-10.57, -3.6, 14.58], [-10.69, -1.05, 16.02], [-8.38, -2.78, 18.25], [-10.69, 1.23, 6.78], [-4.27, 0.0, 8.52], [-2.14, 6.17, 11.12], [-10.69, 1.23, 12.62], [-2.07, 3.61, 14.54], [-2.56, 6.39, 16.19], [-0.23, 5.23, 18.02], [-0.09, 2.1, 31.68], [-8.92, 0.24, 31.67], [-9.85, 3.02, 30.99], [-8.97, -1.63, 29.88], [-0.05, 3.96, 29.88], [-0.95, 1.16, 29.04], [-7.17, -1.6, 28.04], [-8.97, 3.93, 28.04], [-9.85, -0.69, 27.12], [-1.84, 2.09, 26.15], [-0.06, 0.24, 26.15], [-8.07, -2.54, 25.21], [-0.05, 2.09, 24.29], [-8.96, 0.26, 24.29], [-9.86, 3.02, 23.42], [-8.91, -1.6, 22.45], [-0.05, 3.92, 22.4], [-8.1, 1.22, 21.62], [-7.14, -1.58, 20.58], [-9.07, 3.98, 20.58], [-9.86, -0.65, 19.62], [-7.21, 2.1, 31.68], [-5.36, 3.94, 31.67], [-6.29, -0.68, 30.99], [-5.41, 2.07, 29.88], [-7.17, 3.96, 29.88], [-8.07, 1.16, 29.04], [-3.61, 2.11, 28.04], [-5.4, 0.23, 28.04], [-6.29, 3.01, 27.12], [-8.96, 2.09, 26.15], [-7.18, 0.24, 26.15], [-4.51, 1.16, 25.21], [-7.14, 2.06, 24.25], [-5.38, 3.94, 24.23], [-6.29, -0.67, 23.36], [-5.35, 2.1, 22.25], [-7.21, 3.91, 22.38], [-4.55, 4.93, 21.58], [-3.46, 1.91, 20.36], [-5.49, 0.25, 20.33], [-6.39, 3.13, 19.61], [-3.65, 5.8, 31.68], [-1.79, 0.24, 31.67], [-2.73, 3.02, 30.99], [-1.84, 5.78, 29.88], [-3.61, 0.26, 29.88], [-4.51, 4.87, 29.04], [-0.04, 5.81, 28.04], [-1.84, 3.93, 28.04], [-2.73, -0.69, 27.12], [-5.4, -1.61, 26.15], [-3.62, 3.94, 26.15], [-0.95, 4.87, 25.21], [-3.61, 5.79, 24.26], [-1.88, 0.3, 24.26], [-2.75, 3.01, 23.29], [-1.76, 5.84, 22.42], [-3.67, 0.14, 22.27], [-0.9, 1.13, 21.61], [0.01, 5.72, 20.51], [-1.93, 3.92, 20.65], [-2.55, -0.82, 19.58]], "largest_force_eV_per_A": 0.132}, "notes_on_the_results": {"warnings": ["Bi₄Se₃ has few states at its Fermi level, which its faces, strain or doping can therefore move, and it's calculated without spin–orbit coupling.", "The joined cell has rearranged, moving an atom of Bi in Bi₄Se₃ by 2.1 Å, and another search could end elsewhere.", "In the joined cell, through much of the slab of Bi₄Se₃, some distances between neighbours have changed by about 0.4 Å beyond any strain, so it may no longer have the structure that is named."]}, "run_times": ["structure search with the learned potential PET-MAD and D3 (98 atoms): 286 s on 16 vCPUs (AMD EPYC).", "r²SCAN+rVV10 relaxation of a slab in our DFT code, 6 runs (63 to 98 atoms): 150 to 3,127 s each on 16 vCPUs (Intel Xeon).", "r²SCAN+rVV10 single point of a slab in our DFT code, 3 runs (98 atoms): 1,163 to 2,151 s each on 60 vCPUs (Intel Xeon).", "r²SCAN+rVV10 relaxation of a slab in our DFT code, 2 runs (35 atoms): 21 to 28 s each on 16 vCPUs (AMD EPYC, Intel Xeon).", "r²SCAN+rVV10 single point of a slab in our DFT code, 2 runs (35 atoms): 100 to 122 s each on 16 vCPUs (Intel Xeon).", "r²SCAN+rVV10 single point of a slab in our DFT code, 3 runs (63 atoms): 1,234 to 1,374 s each on 16 vCPUs (Intel Xeon)."]}